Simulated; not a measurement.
{"formula": "ScZnSn", "space_group": "P6_3/mmc", "property": "relaxed structure and formation energy", "method": {"name": "r²SCAN", "program": "dft", "known_error": "On alloys and other crystals with few anions or none in our tests, it missed measured formation enthalpies by 0.05 eV per atom and volumes by 1.5% on average. Its competing phases and elements may have used any of our builds. Put on one zero, their energies agreed within 0.13 meV per atom in nine of ten, but about one magnetic run in fifty ended in another state."}, "notes": ["A learned potential took the relaxation's first steps, and DFT finished it. No distortion of lower symmetry was looked for, except any that an order of spins or orbitals brings, so the crystal may be unstable against one.", "The values with spin–orbit coupling rest on a further run, with no atom moved. All the others leave it out.", "The hull is built from a list of measured and predicted phases of these elements, in the same method. Most of those were relaxed by a learned potential and then loosely by DFT, which in a few left the potential's cell as it was.", "In our tests the cohesive energies of 22 transition metals missed by 0.4 eV per atom on average, and a compound carries its elements' errors in proportion.", "The states at the Fermi level are averaged over about 0.1 eV.", "A label such as Sc1 counts that element's sites, in the structure's order.", "The formation energy is relative to hcp Sc (ferromagnetic in r²SCAN, unlike the real metal; the moments lower that metal by about 40 meV per Sc atom), hcp Zn and grey Sn.", "Our list of phases has no other structure of this formula, so none was compared.", "r²SCAN puts grey tin, the reference for Sn, about 0.1 eV per atom too far below white tin, the metal (against the real difference in Mehl et al., arXiv:2010.07168). So a metal's formation energy can be about 0.1 eV too high for each Sn atom, as our fit to measured intermetallics also finds, with a wide scatter. That changes its energy above the hull only where elemental Sn is a competing phase."], "structure": {"cell": {"a": 4.362, "c": 14.997}, "sites": [["Sc", "2a", 0, 0, 0], ["Sc", "2b", 0, 0, 0.25], ["Zn", "4f", "1/3", "2/3", 0.1631], ["Sn", "4f", "1/3", "2/3", 0.6102]], "relaxed_in": "r²SCAN", "before_relaxation": {"source": "a calculated one from the Open Quantum Materials Database", "space_group": "P6_3/mmc", "cell": {"a": 4.429, "c": 14.613}, "sites": [["Sc", "2a", 0, 0, 0], ["Sc", "2b", 0, 0, 0.25], ["Zn", "4f", "1/3", "2/3", 0.1603], ["Sn", "4f", "1/3", "2/3", 0.6091]]}}, "values": {"formation_energy_eV_per_atom": -0.508, "energy_above_hull_meV_per_atom": 0, "cohesive_energy_eV_per_atom": 3.43, "band_gap_eV": 0.0, "states_at_fermi_level_per_eV_per_atom": 0.18, "unenhanced_sommerfeld_coefficient_mJ_per_K2_per_mol_of_atoms": 0.44, "density_g_per_cm3": 6.16, "volume_Å3_per_atom": 20.59, "magnetic_order": "none", "formation_energy_with_spin_orbit_eV_per_atom": -0.509, "band_gap_with_spin_orbit_eV": 0.0, "states_at_fermi_level_with_spin_orbit_per_eV_per_atom": 0.19, "dimensions_of_bonding": 3, "is_polar": false, "nearest_neighbours_Å": {"Zn–Zn": 2.61, "Zn–Sn": 2.64, "Sc–Zn": 2.84, "Sc–Sn": 3.01}, "neighbours": {"Sc1": "6 Sn at 3.01 Å and 6 Zn at 3.51 Å", "Sc2": "6 Zn at 2.84 Å and 6 Sn at 3.28 Å", "Zn": "1 Zn at 2.61 Å, 3 Sn at 2.64 Å and 6 Sc (3 at 2.84 and 3 at 3.51 Å)", "Sn": "3 Zn at 2.64 Å and 6 Sc (3 at 3.01 and 3 at 3.28 Å)"}, "shortest_distances_of_other_pairs_Å": {"Sc–Sc": 3.75}, "lowest_mixture_of_other_formulas": [{"formula": "ScSn", "space_group": "I4_1/amd", "share_of_atoms": 0.51, "formation_energy_eV_per_atom": -0.695, "structure_is_by_analogy": true}, {"formula": "Sc2Zn17", "space_group": "R-3m", "share_of_atoms": 0.372, "formation_energy_eV_per_atom": -0.212, "structure_is_by_analogy": true}, {"formula": "ScSn2", "space_group": "I4_1/amd", "share_of_atoms": 0.118, "formation_energy_eV_per_atom": -0.473, "structure_is_from": "the Materials Project"}], "energy_above_that_mixture_meV_per_atom": -19}, "notes_on_the_results": {"notes": ["The relaxed crystal is itself among the listed phases, one built by analogy with a form of LuZnSn.", "No lower state came from starting with parallel spins.", "Its electrons could fill whole bands, but these overlap the next by at least 0.85 eV."]}, "run_times": {"relaxation_and_ground_state": ["The learned potential PET-MAD, first guess at the structure, which DFT may not use (12 atoms): 15 s on 4 vCPUs (AMD EPYC).", "r²SCAN single point, 5 runs (12 atoms): from 9 s (192 k-points, light settings) to 19 s (576 k-points) on 4 vCPUs (AMD EPYC), summing to 77 s.", "r²SCAN relaxation (12 atoms, 243 k-points, 4 steps): 8 s on 16 vCPUs (AMD EPYC).", "r²SCAN single point with band energies (12 atoms, 243 k-points, bands at 101 k-points): 12 s on 16 vCPUs (AMD EPYC).", "r²SCAN single point with density of states (12 atoms, 98 k-points, 784-point k-mesh for the density of states): 17 s on 4 vCPUs (AMD EPYC).", "r²SCAN+SOC single point with density of states (12 atoms, 98 k-points, 784-point k-mesh for the density of states): 25 s on 16 vCPUs (AMD EPYC).", "Together these used 19 vCPU-minutes."]}}